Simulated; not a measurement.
{"formula": "Na8CeSi6O18", "space_group": "R-3m", "property": "Seebeck coefficient against doping and temperature", "of": {"carriers": "holes"}, "method": {"name": "Boltzmann equation at a constant relaxation time, on r²SCAN's bands with spin–orbit coupling", "program": "The DFT code and BoltzTraP2 26.3.1", "known_error": "In our only tests with gaps over 1 eV in r²SCAN, on three oxides and TiCoSb, whose gaps reach 2.2 eV, it fell short of all 14 measured coefficients, typically by a third."}, "notes": ["BoltzTraP2 interpolated the bands from 24 k-points that symmetry leaves distinct, and misses further points near the edges by about 4 meV.", "Each mass is that of one parabolic band with as many holes and the same conductivity or Seebeck coefficient.", "The values without an axis are for grains of all orientations side by side.", "While one sign of carrier conducts, the coefficient depends on how the relaxation time changes with energy, and not on its length. The second set of values has scattering in proportion to the density of states, which in doped crystals missed measurements by more, nearly always falling short, and sometimes had the wrong sign.", "Doping only moves the Fermi level in the static crystal's bands, which is crude at 10²¹ per cm³. Phonon drag and polarons are left out, and whether the crystal can be so doped or so heated isn't calculated.", "The remaining notes are on the crystal's structure and ground state.", "The gap in r²SCAN is typically 20 to 30% too narrow, by our tests."], "caution": "Some of these results are doubtful; see the notes after them.", "values": {"net_doping_per_cm3": [1e+18, 1e+19, 1e+20, 1e+21], "seebeck_coefficient_microvolt_per_K": {"300 K": [751, 552, 354, 159], "600 K": [817, 619, 420, 224], "900 K": [851, 653, 454, 256]}, "seebeck_coefficient_with_scattering_by_density_of_states_microvolt_per_K": {"300 K": [700, 502, 307, 128], "600 K": [792, 594, 396, 204], "900 K": [848, 650, 452, 257]}, "seebeck_coefficient_by_axis_microvolt_per_K": {"a": {"300 K": [761, 562, 364, 169], "600 K": [823, 624, 426, 229], "900 K": [854, 656, 458, 259]}, "c": {"300 K": [726, 528, 329, 132], "600 K": [799, 601, 403, 208], "900 K": [840, 641, 443, 246]}}, "conductivity_over_relaxation_time_1e18_per_ohm_m_s": {"300 K": [0.0031, 0.031, 0.3, 2.6], "600 K": [0.0019, 0.019, 0.19, 1.8], "900 K": [0.0014, 0.014, 0.14, 1.3]}, "conductivity_over_relaxation_time_by_axis_1e18_per_ohm_m_s": {"a": {"300 K": [0.0032, 0.032, 0.32, 2.9], "600 K": [0.0022, 0.022, 0.21, 2.0], "900 K": [0.0016, 0.016, 0.16, 1.5]}, "c": {"300 K": [0.0027, 0.027, 0.27, 2.1], "600 K": [0.0014, 0.014, 0.14, 1.2], "900 K": [0.00097, 0.0097, 0.097, 0.9]}}, "fermi_level_below_the_valence_band_top_eV": {"300 K": [-0.17, -0.11, -0.05, 0.02], "600 K": [-0.4, -0.28, -0.16, -0.03], "900 K": [-0.64, -0.46, -0.28, -0.1]}, "conductivity_mass_in_electron_masses": {"300 K": [9.2, 9.2, 9.3, 11], "600 K": [15, 15, 15, 16], "900 K": [20, 20, 20, 21]}, "seebeck_mass_in_electron_masses": {"300 K": [7.3, 7.3, 7.3, 6.6], "600 K": [6.1, 6.1, 6.1, 5.9], "900 K": [5.3, 5.3, 5.3, 5.1]}, "highest_power_factor_over_relaxation_time_1e10_W_per_m_K2_s": {"300 K": 6.9, "600 K": 8.8, "900 K": 8.7}, "doping_at_that_power_factor_per_cm3": {"300 K": 7e+20, "600 K": 1e+21, "900 K": 1e+21}, "seebeck_coefficient_at_that_power_factor_microvolt_per_K": {"300 K": 188, "600 K": 224, "900 K": 256}, "gap_of_these_bands_eV": 2.17}, "structure": {"cell": {"a": 10.471, "c": 13.319}, "sites": [["Na", "6c", 0, 0, 0.2512], ["Na", "9d", 0.5, 0, 0.5], ["Na", "9e", 0.5, 0, 0], ["Ce", "3a", 0, 0, 0], ["Si", "18h", 0.1497, 0.8503, 0.5666], ["O", "18g", 0.2511, 0, 0.5], ["O", "18h", 0.0943, 0.9057, 0.1075], ["O", "18h", 0.1141, 0.8859, 0.675]], "relaxed_in": "r²SCAN", "starting_structure": "a measured one from the Crystallography Open Database"}, "ground_state": {"method": "r²SCAN", "program": "dft", "energy_above_hull_meV_per_atom": 12, "magnetic_order": "none"}, "notes_on_the_results": {"notes": ["The holes are so heavy that they may hop rather than move in bands, which the calculation assumes.", "The bands have a gap of 2.17 eV, against a gap of 2.25 eV without spin–orbit coupling. r²SCAN puts empty f bands too low and filled ones too high, so these results would be unreliable if the narrow f bands of Ce lay near a band edge, which this calculation doesn't tell.", "Within 0.3 eV of their top, the valence bands have maxima at Γ (one valley), at Γ (one valley, 0.04 eV lower), at a point near k = (0.04, 0.69, 0.67) (one valley, 0.11 eV lower), at the zone-boundary point k = (0, 0, 1.5) (one valley, 0.16 eV lower) and further off at other points. Here k is in the reciprocal axes of the conventional cell. Valleys with a barrier of under 15 meV between them count as one.", "The highest power factor is sought among the dopings of 10¹⁷ to 10²¹ per cm³ that give the coefficient the carriers' own sign, and leave the Fermi level within 0.5 eV of the gap. At 600 and 900 K it is still rising at one of those limits."]}, "run_times": {"this_property": ["r²SCAN+SOC single point with band energies, 2 runs (33 atoms, 3×3×3 k-mesh): 29 s (bands at 16 k-points) and 42 s (bands at 40 k-points) on 16 vCPUs (Intel Xeon).", "BoltzTraP2, band interpolation and Boltzmann transport (33 atoms, 23 bands, 24 irreducible k-points): 6 s on 4 vCPUs (AMD EPYC).", "BoltzTraP2, band interpolation and search for valleys (33 atoms, 23 bands, 24 irreducible k-points): 2 s on 4 vCPUs (AMD EPYC).", "Together these used 19 vCPU-minutes."]}}